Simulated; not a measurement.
{"formula": "Ca5Pd6Ag", "space_group": "Immm", "property": "orbital make-up of the electronic states", "method": {"name": "r²SCAN, with Löwdin's projections of the states", "program": "our DFT code", "known_error": "In our tests on 61 crystals, our DFT code and VASP agreed within 0.05 eV on a centre and 1 point on a share nine times in ten, but another choice of orbitals often changes a share by 10 to 60% of itself, and typically moves a centre by 0.1 eV, or by 0.3 for an early metal's d and 0.7 for a metal's p."}, "notes": ["Our DFT code projects the states on free atoms' orbitals, made orthogonal by Löwdin's method, and our own script averages over energy, so counts and shares are approximate.", "A shell's centre is the mean energy of the middle 80% of its filled states, over all its element's atoms, and its marks are the means around their 10% and 90% points. Its count includes its share of the bonds, so a formally empty shell has one too.", "Energies are from the Fermi level, and states are counted down to −12 eV. A shell may have gaps between its marks, so its centre is a mean and needn't be a level. Weight in a distant band can pull a mark far out, and the centre too.", "Densities of states are of both spins, and are converged to about 5%, except beside narrow peaks and in dips. Those at the Fermi level are averaged over about 0.1 eV, so beside a steep edge they take in its tail.", "The empty d shell of Ca is projected on for the shares, and not for the counts.", "The d shell of Ca is wide enough to take in part of the neighbours' states, so its weight at the Fermi level can be too high."], "caution": "Some of these results are doubtful; see the notes after them.", "structure": {"cell": {"a": 4.764, "b": 7.091, "c": 14.39}, "sites": [["Ca", "2a", 0, 0, 0], ["Ca", "4i", 0, 0, 0.3463], ["Ca", "4j", 0.5, 0, 0.1724], ["Pd", "4h", 0, 0.2561, 0.5], ["Pd", "8l", 0, 0.2533, 0.1613], ["Ag", "2d", 0.5, 0, 0.5]], "relaxed_in": "r²SCAN", "starting_structure": "a calculated one from the Alexandria database"}, "values": {"filled_shells": {"Pd 4d": {"electrons_per_atom": 9.7, "centre_eV": -2.69, "lower_mark_eV": -3.5, "upper_mark_eV": -1.9}, "Ag 4d": {"electrons_per_atom": 9.9, "centre_eV": -4.57, "lower_mark_eV": -4.8, "upper_mark_eV": -2.7}}, "states_at_the_fermi_level_per_eV_per_atom": 0.39, "mean_states_per_eV_per_atom_in_ranges_from_the_fermi_level": {"−1.5 to 0 eV": 0.33, "−0.3 to 0 eV": 0.37, "0 to 0.3 eV": 0.33, "0 to 1.5 eV": 0.41}, "shares_at_the_fermi_level_percent": {"Ca 3d": 29, "Pd 4d": 23, "Ag 4d": 1, "the rest": 47}, "states_at_the_fermi_level_per_eV_per_atom_of_its_element": {"Ca 3d": 0.27, "Pd 4d": 0.18, "Ag 4d": 0.05}}, "ground_state": {"method": "r²SCAN", "program": "our DFT code", "energy_above_hull_meV_per_atom": 87, "magnetic_order": "none"}, "notes_on_the_results": {"notes": ["Within 1.5 eV of the Fermi level the density of states, per eV and atom and averaged over about 0.1 eV, is highest (0.60) at +1.35 eV. Within 1.5 eV of the Fermi level it is lowest (0.27) at −1.00 eV.", "The rest of the states lies in shells that aren't named, such as most elements' outer s, or in no orbital, as between the atoms. At the Fermi level it is so large that the named shells are a poor description. Most metals' empty p shells aren't projected on, so their neighbours' counts and shares take in part of that weight."]}, "run_times": {"this_property": ["Our DFT code, r²SCAN single point with density of states, 2 runs (12 atoms, 8×8×8 k-mesh, 15×15×15 k-mesh for the density of states): 52 to 67 s each on 16 vCPUs (AMD EPYC).", "Of these, the runs added for the analysis of the shells (methods run: r²SCAN) used 14 vCPU-minutes.", "Of these, the runs added for the analysis of the Fermi level (methods run: r²SCAN) used 18 vCPU-minutes.", "A calculation may also rest on runs that weren't added for it."]}}